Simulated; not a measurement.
{"formula": "Ta3AuC2", "space_group": "P6_3/mmc", "property": "Mössbauer parameters", "of": {"nucleus": "197Au"}, "method": {"name": "r²SCAN", "program": "dft", "known_error": "Those of linear gold(I) were 11 to 38% too small, and those of square-planar gold(III) up to 1.9 mm/s off, most of all where the measured one is near zero."}, "notes": ["Spin–orbit coupling is left out, which can move the gradients at and beside Ta and Au. In our tests it moved some heavy elements' by next to nothing, and Bi's in Bi₂Se₃ by over half.", "The line was fitted to shifts from −1.47 to +2.45 mm/s, so one outside that range may be further off."], "structure": {"cell": {"a": 3.191, "c": 18.537}, "sites": [["Ta", "2a", 0, 0, 0], ["Ta", "4f", "1/3", "2/3", 0.1302], ["Au", "2b", 0, 0, 0.25], ["C", "4f", "1/3", "2/3", 0.5718]], "relaxed_in": "r²SCAN", "starting_structure": "a calculated one from the Open Quantum Materials Database"}, "values": {"sites": {"Au": {"isomer_shift_mm_per_s": null, "quadrupole_splitting_mm_per_s": -4.09, "Vzz_1e21_V_per_m2": -38.6, "asymmetry": 0, "Vzz_axis": "along c"}}}, "ground_state": {"method": "r²SCAN", "program": "dft", "energy_above_hull_meV_per_atom": 54, "magnetic_order": "none"}, "notes_on_the_results": {"notes": ["The parameters are for atoms at rest. Velocities are for the γ ray of 77.3 keV. The splitting has the sign of eQVzz, for the ground level's tabulated quadrupole moment Q of +547 mb (Stone, IAEA, INDC(NDS)-0833, 2021).", "At Au the isomer shift comes out as +4.64 mm/s.", "By Löwdin's projections in the DFT code, Au's d orbitals hold 9.54 electrons, and dxy + dx²−y² − (dxz + dyz)/2 − dz² is +0.08, with z along the axis of Vzz. These counts move charge from anions to cations, so they compare only between sites with like neighbours, and to about 0.03 electron. A positive imbalance makes Vzz more positive, but uneven p orbitals, which aren't counted, often outweigh it.", "The isomer shift is against a source in Pt, from the density at the nucleus by a straight line that is fitted to the measured shifts of 12 sites. It misses those by nearly a fifth of their range, so the shift isn't given as a value."]}, "run_times": {"this_property": ["r²SCAN single point with electric field gradients (12 atoms, 1,600 k-points): 58 s on 4 vCPUs (Intel Xeon).", "r²SCAN single point with electric field gradients on a coarser k-mesh as a check (12 atoms, 768 k-points): 75 s on 4 vCPUs (Intel Xeon).", "r²SCAN single point (12 atoms, 768 k-points): 19 s on 4 vCPUs (AMD EPYC).", "Together these used 10 vCPU-minutes."]}}